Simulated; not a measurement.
{"formula": "Sc3ZrIr", "space_group": "C2/m", "property": "Bader charges", "method": {"name": "r²SCAN, with Bader's analysis of the density", "program": "our DFT code", "known_error": "In our tests on over 100 crystals, our DFT code's and VASP's mean charges of an element differed by 0.01 e in the median, and by about 0.3 e at most, in perchlorates, where our DFT code's match a calculation with all the electrons."}, "notes": ["Sites are numbered by element in the order of the structure's list, and are given only where an element's atoms differ by 0.05 e or more.", "A Bader charge is not an oxidation state: in a salt it's usually smaller, and in an alloy it also counts how the atoms share the space.", "Our own script averages the atoms' charges, and gives any maximum of the density on a bond between two like atoms of a non-metal or metalloid to those atoms.", "Electrons between the atoms, as in an electride, count as an atom's unless the density has a maximum there.", "The values leave out spin–orbit coupling."], "caution": "The crystal's structure or ground state is in some doubt; see the notes after the results.", "structure": {"cell": {"a": 17.324, "b": 3.309, "c": 7.551, "beta": 103.13}, "sites": [["Sc", "4i", 0.0023, 0, 0.2029], ["Sc", "4i", 0.1824, 0, 0.8799], ["Sc", "4i", 0.1934, 0, 0.3147], ["Zr", "4i", 0.4096, 0, 0.4518], ["Ir", "4i", 0.3977, 0, 0.9428]], "relaxed_in": "r²SCAN", "starting_structure": "a calculated one from the Alexandria database"}, "values": {"mean_charges_e": {"Sc": 1.21, "Zr": -0.89, "Ir": -2.66}, "charges_of_unlike_sites_e": {"Sc1": 1.4, "Sc2": 1.08, "Sc3": 1.15}, "mean_basin_volumes_Å3": {"Sc": 13.8, "Zr": 31.9, "Ir": 31.5}, "electrons_outside_the_atoms_per_formula_unit": 0.08}, "ground_state": {"method": "r²SCAN", "program": "our DFT code", "energy_above_hull_meV_per_atom": 124, "magnetic_order": "ferromagnetic", "kind_of_order_is_decided_in_this_method": false}, "notes_on_the_results": {"notes": ["The density has maxima away from the nuclei, whose 0.08 electrons per formula unit belong to no atom.", "The remaining notes are on the crystal's structure and ground state.", "The magnetic order is undecided, since the lowest states are too close to rank with confidence. DFT often gives a metal weak moments that the real one lacks, so this one's may not be real."]}, "run_times": {"this_property": ["Our DFT code, r²SCAN single point with Bader charges (10 atoms, 450 k-points, spin-polarised): 65 s on 16 vCPUs (Intel Xeon)."]}}